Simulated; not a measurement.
{"formula": "Cu2O3", "space_group": "Fdd2", "property": "point defect", "of": {"defect": "F on O's site", "site": ["O", "8a", 0, 0, 0.0763]}, "method": {"name": "HSE06 supercell at one k-point, with the atoms held where r²SCAN left them after a search in PBEsol, and corrected for its size", "program": "VASP 6.6.1, with our DFT code for the band gap and the permittivities, and pydefect 0.10.1 for the correction"}, "notes": ["Only the nearest neighbours are listed, so longer bonds may be left out."], "caution": "Some of these results are doubtful; see the notes after them.", "structure": {"cell": {"a": 9.577, "b": 11.875, "c": 3.446}, "sites": [["Cu", "16b", 0.1165, 0.2031, 0], ["O", "8a", 0, 0, 0.0763], ["O", "16b", 0.018, 0.3318, 0.1223]], "relaxed_in": "r²SCAN", "starting_structure": "a calculated one from the Alexandria database"}, "values": {"host_band_gap_eV": 1.54, "stable_charges": [1, 0], "further_charges_may_be_stable": true, "transition_levels": [{"charges": "+1/0", "above_valence_band_eV": 0.67, "below_conduction_band_eV": 0.88}]}, "ground_state": {"method": "r²SCAN", "program": "our DFT code", "energy_above_hull_meV_per_atom": 73, "magnetic_order": "none"}, "notes_on_the_results": {"notes": ["Charges from +1 to −1 were calculated, in a supercell of 80 atoms whose images lie 9.6 Å apart. There, at one mean-value k-point, away from Γ, VASP relaxed ten defect structures with PBEsol, and then, with r²SCAN, the best at each charge that the defect held. A relaxation stops, often at its first step in the second functional, once it is predicted to gain under 4 meV more in the first or 8 meV in the second, and that gain is counted. One that runs out of steps may have up to 50 meV left. The size correction (after Kumagai and Oba) uses a static permittivity of 11.3 to 17.8 by axis, from our DFT code's perturbation theory with r²SCAN. That functional gives this crystal a direct gap of only 0.42 eV, so the permittivity is a rough one, from a coarse k-mesh that avoids the points of high symmetry. Of two sites it is on the one that is lowest at a charge of +1, by 0.55 eV in PBEsol. Its other charges were started only there, and on another site its levels may differ.", "VASP then ran HSE06 on two of the defect's structures and on the perfect cell, with the atoms held. Those are the states that were stable in r²SCAN or might become so, and the hybrid hasn't tested any other charge. The valence-band top is the perfect cell's highest level, moved by r²SCAN's step from its k-point to the true top, and the gap of 1.5 eV is HSE06's by our DFT code.", "As the Fermi level rises through the gap, the defect's charge goes from +1 to 0. (+1/0) lies 0.67 eV above the valence-band top and 0.88 eV below the conduction-band bottom. No negative state was found to be stable in the gap.", "Counting from the valence-band top, the study from r²SCAN's energies, in the same gap, has (+1/0) not settled.", "At a charge of +1, it has 2 Cu at 1.88 Å, where O had 2 Cu at 1.79 Å. At a charge of 0, with one unpaired electron and 48% of the atoms' spin on one Cu, it has 2 Cu at 1.89 Å, where O had 2 Cu at 1.79 Å.", "At a charge of 0, HSE06 leaves a force of 1.2 eV/Å, net of any in the perfect cell, on an atom, so that state might gain up to some tenths of an eV by relaxing.", "Not every starting structure settled in the search for a distortion that traps an electron at a charge of +1, so a lower state at a charge of 0 may have been missed. At a charge of −1 the extra electrons spread widely from each of the search's usual starting structures that settled in PBEsol, whose conduction band lies too low. So three distorted starting structures were relaxed again at a k-point where that band lies 0.25 eV higher. None gave a settled structure with those electrons localised in the gap. A DX centre isn't ruled out.", "The remaining notes are on the crystal's structure and ground state.", "In r²SCAN, a gap as narrow as this crystal's is often half the real one, or less."], "on_the_method": {"known_error": "Twenty donors' levels were 0.13 eV from measured ones on average, but the eight deeper than 0.1 eV were 0.3 off and the worst 1.2."}}, "run_times": {"this_property": ["Our DFT code, r²SCAN single point (10 atoms, 160 k-points): 12 s on 4 vCPUs (Intel Xeon).", "Our DFT code, HSE06 single point with band energies (10 atoms, 192 k-points, bands at 3 k-points): 3.2 min on 16 vCPUs (Intel Xeon).", "Our DFT code, r²SCAN single point with band energies (10 atoms, 192 k-points, bands at 4 k-points): 13 s on 4 vCPUs (Intel Xeon).", "Our DFT code, r²SCAN DFPT permittivity and Born charges with their ground state (10 atoms, 81 k-points): 12 min on 4 vCPUs (Intel Xeon).", "Our DFT code, r²SCAN DFPT Γ-point phonons with their ground state (10 atoms, 81 k-points): 15 min on 16 vCPUs (AMD EPYC).", "pydefect, finite-size charge corrections, 10 runs: 2 to 3 s each on 4 vCPUs (Intel Xeon), summing to 21 s.", "Its runs, timed or not, include those on the perfect crystal, and the semilocal search for the defect's structures."]}}